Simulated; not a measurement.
{"series": "A free film of polar orthorhombic (Pca2₁) HfO2 with (111) faces, at its crystal's own lattice, with 1 × (F⁻ added on the polarisation's positive face and O replaced by F on its negative one) in the cell", "what_changes": "the thickness", "about": "These values are gathered from the members' own records, and the series may have further members that aren't given here. A pair of members is compared in the methods that have both. The methods disagree on it if two put it in opposite orders, each by more than any stated margin, and it's otherwise too close to tell if one is within that margin. Signs are counted likewise. A percentage is null where the mean size is within the margin. Agreement between methods doesn't show that they're right.", "quantities": [{"quantity": "the mean surface energy of its two faces, against free HF and H2O at 0 K, in J/m²", "methods_and_checks": ["Single points, in VASP unless another code is named, on r²SCAN+rVV10 structures that the learned potential PET-MAD searched, at 0 K with static nuclei. One-shot HSE06 is HSE06's energy and levels on r²SCAN+rVV10's orbitals, without self-consistency. It hasn't been checked against measurements. A search with twice the effort, from another seed, found a lower form, by over 0.02 J/m², in 3 of 34 films with an ending or moved ions that keep their phase. The largest gain was 0.09 J/m², or 8% of their mean surface energy. The records give the forms so found, but a film with no such start may have missed as much."], "members": [{"member": "2 layers", "note": "Its polar shift is only rough, and can be off by up to 40% of the crystal's. It's taken from its middle cations' bonded anions alone, as the film is too thin or too rearranged for their whole cages.", "r²SCAN+rVV10": 1.083, "r²SCAN": 0.855, "PBEsol": 0.822, "LDA": 1.015, "one-shot HSE06": 0.758, "HSE06": 0.754}, {"member": "3 layers", "r²SCAN+rVV10": 1.121, "r²SCAN": 0.886, "PBEsol": 0.852, "LDA": 1.044, "one-shot HSE06": 0.793, "HSE06": 0.789}, {"member": "4 layers", "r²SCAN+rVV10": 1.118, "r²SCAN": 0.88, "PBEsol": 0.846, "LDA": 1.038, "one-shot HSE06": 0.786, "HSE06": 0.782}, {"member": "5 layers", "r²SCAN+rVV10": 1.12, "r²SCAN": 0.881, "PBEsol": 0.847, "LDA": 1.039, "one-shot HSE06": 0.786}, {"member": "8 layers", "r²SCAN+rVV10": 1.121, "r²SCAN": 0.88, "PBEsol": 0.846, "LDA": 1.04, "one-shot HSE06": 0.785}, {"member": "10 layers", "r²SCAN+rVV10": 1.122, "r²SCAN": 0.881, "PBEsol": 0.847, "LDA": 1.04, "one-shot HSE06": 0.786}], "agreement": {"margin": 0.02, "all methods": {"on_each_member's_sign": {"agree": 6, "disagree": 0}, "on_each_pair's_order": {"agree": 5, "disagree": 0, "too_close_to_tell": 10}}, "r²SCAN against r²SCAN+rVV10": {"on_each_member's_sign": {"agree": 6, "disagree": 0}, "on_each_pair's_order": {"agree": 5, "disagree": 0, "too_close_to_tell": 10}, "mean_difference": -0.237, "mean_absolute_difference_as_percent_of_the_mean_size": 21.3, "mean_absolute_difference_in_changes_between_members_as_percent_of_their_mean_size": null}, "PBEsol against r²SCAN+rVV10": {"on_each_member's_sign": {"agree": 6, "disagree": 0}, "on_each_pair's_order": {"agree": 5, "disagree": 0, "too_close_to_tell": 10}, "mean_difference": -0.271, "mean_absolute_difference_as_percent_of_the_mean_size": 24.3, "mean_absolute_difference_in_changes_between_members_as_percent_of_their_mean_size": null}, "LDA against r²SCAN+rVV10": {"on_each_member's_sign": {"agree": 6, "disagree": 0}, "on_each_pair's_order": {"agree": 5, "disagree": 0, "too_close_to_tell": 10}, "mean_difference": -0.0782, "mean_absolute_difference_as_percent_of_the_mean_size": 7.0, "mean_absolute_difference_in_changes_between_members_as_percent_of_their_mean_size": null}, "one-shot HSE06 against r²SCAN+rVV10": {"on_each_member's_sign": {"agree": 6, "disagree": 0}, "on_each_pair's_order": {"agree": 5, "disagree": 0, "too_close_to_tell": 10}, "mean_difference": -0.332, "mean_absolute_difference_as_percent_of_the_mean_size": 29.8, "mean_absolute_difference_in_changes_between_members_as_percent_of_their_mean_size": null}, "HSE06 against r²SCAN+rVV10": {"on_each_member's_sign": {"agree": 3, "disagree": 0}, "on_each_pair's_order": {"agree": 2, "disagree": 0, "too_close_to_tell": 1}, "mean_difference": -0.332, "mean_absolute_difference_as_percent_of_the_mean_size": 30.0, "mean_absolute_difference_in_changes_between_members_as_percent_of_their_mean_size": 18.4}}}, {"quantity": "the film's energy over the compound's usual crystal, against free HF and H2O at 0 K, in meV per cation", "methods_and_checks": ["Single points, in VASP unless another code is named, on r²SCAN+rVV10 structures that the learned potential PET-MAD searched, at 0 K with static nuclei. One-shot HSE06 is HSE06's energy and levels on r²SCAN+rVV10's orbitals, without self-consistency. It hasn't been checked against measurements. A search with twice the effort, from another seed, found a lower form, by over 0.02 J/m², in 3 of 34 films with an ending or moved ions that keep their phase. The largest gain was 0.09 J/m², or 8% of their mean surface energy. The records give the forms so found, but a film with no such start may have missed as much."], "members": [{"member": "2 layers", "note": "Its polar shift is only rough, and can be off by up to 40% of the crystal's. It's taken from its middle cations' bonded anions alone, as the film is too thin or too rearranged for their whole cages.", "r²SCAN+rVV10": 803.8, "r²SCAN": 660.9, "PBEsol": 635.9, "LDA": 759.8, "one-shot HSE06": 603.5, "HSE06": 601.3}, {"member": "3 layers", "r²SCAN+rVV10": 568.8, "r²SCAN": 475.7, "PBEsol": 458.3, "LDA": 536.6, "one-shot HSE06": 442.3, "HSE06": 441.2}, {"member": "4 layers", "r²SCAN+rVV10": 436.8, "r²SCAN": 370.1, "PBEsol": 356.6, "LDA": 412.5, "one-shot HSE06": 347.4, "HSE06": 346.6}, {"member": "5 layers", "r²SCAN+rVV10": 358.9, "r²SCAN": 308.6, "PBEsol": 297.4, "LDA": 339.8, "one-shot HSE06": 292.3}, {"member": "8 layers", "r²SCAN+rVV10": 241.2, "r²SCAN": 215.8, "PBEsol": 208.3, "LDA": 230.8, "one-shot HSE06": 209.4}, {"member": "10 layers", "r²SCAN+rVV10": 202.1, "r²SCAN": 185.2, "PBEsol": 178.7, "LDA": 194.4, "one-shot HSE06": 182.1}], "agreement": {"margin": 3.0, "all methods": {"on_each_member's_sign": {"agree": 6, "disagree": 0}, "on_each_pair's_order": {"agree": 15, "disagree": 0}}, "r²SCAN against r²SCAN+rVV10": {"on_each_member's_sign": {"agree": 6, "disagree": 0}, "on_each_pair's_order": {"agree": 15, "disagree": 0}, "mean_difference": -65.9, "mean_absolute_difference_as_percent_of_the_mean_size": 15.1, "mean_absolute_difference_in_changes_between_members_as_percent_of_their_mean_size": 20.9}, "PBEsol against r²SCAN+rVV10": {"on_each_member's_sign": {"agree": 6, "disagree": 0}, "on_each_pair's_order": {"agree": 15, "disagree": 0}, "mean_difference": -79.4, "mean_absolute_difference_as_percent_of_the_mean_size": 18.2, "mean_absolute_difference_in_changes_between_members_as_percent_of_their_mean_size": 23.9}, "LDA against r²SCAN+rVV10": {"on_each_member's_sign": {"agree": 6, "disagree": 0}, "on_each_pair's_order": {"agree": 15, "disagree": 0}, "mean_difference": -22.9, "mean_absolute_difference_as_percent_of_the_mean_size": 5.3, "mean_absolute_difference_in_changes_between_members_as_percent_of_their_mean_size": 6.2}, "one-shot HSE06 against r²SCAN+rVV10": {"on_each_member's_sign": {"agree": 6, "disagree": 0}, "on_each_pair's_order": {"agree": 15, "disagree": 0}, "mean_difference": -89.1, "mean_absolute_difference_as_percent_of_the_mean_size": 20.5, "mean_absolute_difference_in_changes_between_members_as_percent_of_their_mean_size": 29.7}, "HSE06 against r²SCAN+rVV10": {"on_each_member's_sign": {"agree": 3, "disagree": 0}, "on_each_pair's_order": {"agree": 3, "disagree": 0}, "mean_difference": -140.0, "mean_absolute_difference_as_percent_of_the_mean_size": 23.2, "mean_absolute_difference_in_changes_between_members_as_percent_of_their_mean_size": 30.6}}}, {"quantity": "the film's gap, in eV", "methods_and_checks": ["Single points, in VASP unless another code is named, on r²SCAN+rVV10 structures that the learned potential PET-MAD searched, at 0 K with static nuclei. One-shot HSE06 is HSE06's energy and levels on r²SCAN+rVV10's orbitals, without self-consistency. The crystals' ionisation energies in HSE06, one-shot or self-consistent, against 9 from photoemission on oxides and GaN: 7% off on average (our mark is 10%), and 3 are too large in size; the changes between them are 71% off (mark 50%), and 24 of 27 go the right way. This missed our marks. A search with twice the effort, from another seed, found a lower form, by over 0.02 J/m², in 3 of 34 films with an ending or moved ions that keep their phase. The largest gain was 0.09 J/m², or 8% of their mean surface energy. The records give the forms so found, but a film with no such start may have missed as much. One-shot gaps are wider than self-consistent ones by 10% in TiO2, 32% in CeO2, and within 5% of them in our other compounds that had both."], "members": [{"member": "2 layers", "note": "Its polar shift is only rough, and can be off by up to 40% of the crystal's. It's taken from its middle cations' bonded anions alone, as the film is too thin or too rearranged for their whole cages.", "r²SCAN+rVV10": 4.61, "one-shot HSE06": 5.82, "HSE06": 5.69}, {"member": "3 layers", "r²SCAN+rVV10": 4.63, "one-shot HSE06": 5.86, "HSE06": 5.77}, {"member": "4 layers", "r²SCAN+rVV10": 4.69, "one-shot HSE06": 5.93, "HSE06": 5.8}, {"member": "5 layers", "r²SCAN+rVV10": 4.67, "one-shot HSE06": 5.92}, {"member": "8 layers", "r²SCAN+rVV10": 4.47, "one-shot HSE06": 5.74}, {"member": "10 layers", "r²SCAN+rVV10": 4.34, "one-shot HSE06": 5.6}], "agreement": {"margin": 0.05, "all methods": {"on_each_member's_sign": {"agree": 6, "disagree": 0}, "on_each_pair's_order": {"agree": 11, "disagree": 0, "too_close_to_tell": 4}}, "one-shot HSE06 against r²SCAN+rVV10": {"on_each_member's_sign": {"agree": 6, "disagree": 0}, "on_each_pair's_order": {"agree": 12, "disagree": 0, "too_close_to_tell": 3}, "mean_difference": 1.24, "mean_absolute_difference_as_percent_of_the_mean_size": 27.2, "mean_absolute_difference_in_changes_between_members_as_percent_of_their_mean_size": 16.9}, "HSE06 against r²SCAN+rVV10": {"on_each_member's_sign": {"agree": 3, "disagree": 0}, "on_each_pair's_order": {"agree": 1, "disagree": 0, "too_close_to_tell": 2}, "mean_difference": 1.11, "mean_absolute_difference_as_percent_of_the_mean_size": 23.9, "mean_absolute_difference_in_changes_between_members_as_percent_of_their_mean_size": 75.0}}}, {"quantity": "the crystal's ionisation energy through the film's faces, as their mean, in eV", "methods_and_checks": ["Single points, in VASP unless another code is named, on r²SCAN+rVV10 structures that the learned potential PET-MAD searched, at 0 K with static nuclei. One-shot HSE06 is HSE06's energy and levels on r²SCAN+rVV10's orbitals, without self-consistency. The crystals' ionisation energies in HSE06, one-shot or self-consistent, against 9 from photoemission on oxides and GaN: 7% off on average (our mark is 10%), and 3 are too large in size; the changes between them are 71% off (mark 50%), and 24 of 27 go the right way. This missed our marks. A search with twice the effort, from another seed, found a lower form, by over 0.02 J/m², in 3 of 34 films with an ending or moved ions that keep their phase. The largest gain was 0.09 J/m², or 8% of their mean surface energy. The records give the forms so found, but a film with no such start may have missed as much. One-shot gaps are wider than self-consistent ones by 10% in TiO2, 32% in CeO2, and within 5% of them in our other compounds that had both."], "members": [{"member": "2 layers", "note": "Its polar shift is only rough, and can be off by up to 40% of the crystal's. It's taken from its middle cations' bonded anions alone, as the film is too thin or too rearranged for their whole cages.", "r²SCAN+rVV10": 7.63, "one-shot HSE06": 8.38, "HSE06": 8.38}, {"member": "3 layers", "r²SCAN+rVV10": 7.64, "one-shot HSE06": 8.4, "HSE06": 8.38}, {"member": "4 layers", "r²SCAN+rVV10": 7.63, "one-shot HSE06": 8.38, "HSE06": 8.37}, {"member": "5 layers", "r²SCAN+rVV10": 7.61, "one-shot HSE06": 8.36}, {"member": "8 layers", "r²SCAN+rVV10": 7.61, "one-shot HSE06": 8.36}, {"member": "10 layers", "r²SCAN+rVV10": 7.61, "one-shot HSE06": 8.36}], "agreement": {"margin": 0.05, "all methods": {"on_each_member's_sign": {"agree": 6, "disagree": 0}, "on_each_pair's_order": {"agree": 0, "disagree": 0, "too_close_to_tell": 15}}, "one-shot HSE06 against r²SCAN+rVV10": {"on_each_member's_sign": {"agree": 6, "disagree": 0}, "on_each_pair's_order": {"agree": 0, "disagree": 0, "too_close_to_tell": 15}, "mean_difference": 0.752, "mean_absolute_difference_as_percent_of_the_mean_size": 9.9, "mean_absolute_difference_in_changes_between_members_as_percent_of_their_mean_size": null}, "HSE06 against r²SCAN+rVV10": {"on_each_member's_sign": {"agree": 3, "disagree": 0}, "on_each_pair's_order": {"agree": 0, "disagree": 0, "too_close_to_tell": 3}, "mean_difference": 0.743, "mean_absolute_difference_as_percent_of_the_mean_size": 9.7, "mean_absolute_difference_in_changes_between_members_as_percent_of_their_mean_size": null}}}, {"quantity": "the energy of the change from the bare film, against free HF and H2O at 0 K, in eV for each pair of charges", "methods_and_checks": ["Single points, in VASP unless another code is named, on r²SCAN+rVV10 structures that the learned potential PET-MAD searched, at 0 K with static nuclei. One-shot HSE06 is HSE06's energy and levels on r²SCAN+rVV10's orbitals, without self-consistency. It hasn't been checked against measurements. A search with twice the effort, from another seed, found a lower form, by over 0.02 J/m², in 3 of 34 films with an ending or moved ions that keep their phase. The largest gain was 0.09 J/m², or 8% of their mean surface energy. The records give the forms so found, but a film with no such start may have missed as much."], "members": [{"member": "2 layers", "note": "Its polar shift is only rough, and can be off by up to 40% of the crystal's. It's taken from its middle cations' bonded anions alone, as the film is too thin or too rearranged for their whole cages.", "r²SCAN+rVV10": -2.918, "r²SCAN": -2.847, "PBEsol": -2.591, "LDA": -2.864, "one-shot HSE06": -2.639, "HSE06": -2.636}, {"member": "3 layers", "r²SCAN+rVV10": -3.128, "r²SCAN": -3.035, "PBEsol": -2.765, "LDA": -3.05, "one-shot HSE06": -2.786, "HSE06": -2.779}, {"member": "4 layers", "r²SCAN+rVV10": -3.389, "r²SCAN": -3.281, "PBEsol": -3.025, "LDA": -3.331, "one-shot HSE06": -3.019, "HSE06": -3.01}, {"member": "5 layers", "r²SCAN+rVV10": -3.603, "r²SCAN": -3.481, "PBEsol": -3.225, "LDA": -3.532, "one-shot HSE06": -3.199}, {"member": "8 layers", "r²SCAN+rVV10": -4.264, "r²SCAN": -4.095, "PBEsol": -3.844, "LDA": -4.183, "one-shot HSE06": -3.75}, {"member": "10 layers", "r²SCAN+rVV10": -4.69, "r²SCAN": -4.49, "PBEsol": -4.253, "LDA": -4.616, "one-shot HSE06": -4.092}], "agreement": {"margin": 0.03, "all methods": {"on_each_member's_sign": {"agree": 6, "disagree": 0}, "on_each_pair's_order": {"agree": 15, "disagree": 0}}, "r²SCAN against r²SCAN+rVV10": {"on_each_member's_sign": {"agree": 6, "disagree": 0}, "on_each_pair's_order": {"agree": 15, "disagree": 0}, "mean_difference": 0.127, "mean_absolute_difference_as_percent_of_the_mean_size": 3.5, "mean_absolute_difference_in_changes_between_members_as_percent_of_their_mean_size": 7.1}, "PBEsol against r²SCAN+rVV10": {"on_each_member's_sign": {"agree": 6, "disagree": 0}, "on_each_pair's_order": {"agree": 15, "disagree": 0}, "mean_difference": 0.382, "mean_absolute_difference_as_percent_of_the_mean_size": 10.4, "mean_absolute_difference_in_changes_between_members_as_percent_of_their_mean_size": 5.9}, "LDA against r²SCAN+rVV10": {"on_each_member's_sign": {"agree": 6, "disagree": 0}, "on_each_pair's_order": {"agree": 15, "disagree": 0}, "mean_difference": 0.0693, "mean_absolute_difference_as_percent_of_the_mean_size": 1.9, "mean_absolute_difference_in_changes_between_members_as_percent_of_their_mean_size": 1.6}, "one-shot HSE06 against r²SCAN+rVV10": {"on_each_member's_sign": {"agree": 6, "disagree": 0}, "on_each_pair's_order": {"agree": 15, "disagree": 0}, "mean_difference": 0.418, "mean_absolute_difference_as_percent_of_the_mean_size": 11.4, "mean_absolute_difference_in_changes_between_members_as_percent_of_their_mean_size": 17.2}, "HSE06 against r²SCAN+rVV10": {"on_each_member's_sign": {"agree": 3, "disagree": 0}, "on_each_pair's_order": {"agree": 3, "disagree": 0}, "mean_difference": 0.337, "mean_absolute_difference_as_percent_of_the_mean_size": 10.7, "mean_absolute_difference_in_changes_between_members_as_percent_of_their_mean_size": 20.6}}}, {"quantity": "the mean surface stress, in N/m", "methods_and_checks": ["Single points, in VASP unless another code is named, on r²SCAN+rVV10 structures that the learned potential PET-MAD searched, at 0 K with static nuclei. One-shot HSE06 is HSE06's energy and levels on r²SCAN+rVV10's orbitals, without self-consistency. It hasn't been checked against measurements. A search with twice the effort, from another seed, found a lower form, by over 0.02 J/m², in 3 of 34 films with an ending or moved ions that keep their phase. The largest gain was 0.09 J/m², or 8% of their mean surface energy. The records give the forms so found, but a film with no such start may have missed as much."], "members": [{"member": "2 layers", "note": "Its polar shift is only rough, and can be off by up to 40% of the crystal's. It's taken from its middle cations' bonded anions alone, as the film is too thin or too rearranged for their whole cages.", "r²SCAN+rVV10": 3.44}, {"member": "3 layers", "r²SCAN+rVV10": 3.7}, {"member": "4 layers", "r²SCAN+rVV10": 3.73}, {"member": "5 layers", "r²SCAN+rVV10": 3.75}, {"member": "8 layers", "r²SCAN+rVV10": 3.86}, {"member": "10 layers", "r²SCAN+rVV10": 3.91}]}, {"quantity": "the vacuum's level beside the polarisation's negative face, over that beside its positive one, in eV", "methods_and_checks": ["Single points, in VASP unless another code is named, on r²SCAN+rVV10 structures that the learned potential PET-MAD searched, at 0 K with static nuclei. One-shot HSE06 is HSE06's energy and levels on r²SCAN+rVV10's orbitals, without self-consistency. It hasn't been checked against measurements. A search with twice the effort, from another seed, found a lower form, by over 0.02 J/m², in 3 of 34 films with an ending or moved ions that keep their phase. The largest gain was 0.09 J/m², or 8% of their mean surface energy. The records give the forms so found, but a film with no such start may have missed as much."], "members": [{"member": "2 layers", "note": "Its polar shift is only rough, and can be off by up to 40% of the crystal's. It's taken from its middle cations' bonded anions alone, as the film is too thin or too rearranged for their whole cages.", "r²SCAN+rVV10": -0.63, "r²SCAN": -0.63, "PBEsol": -0.58, "LDA": -0.57}, {"member": "3 layers", "r²SCAN+rVV10": -0.54, "r²SCAN": -0.55, "PBEsol": -0.5, "LDA": -0.49}, {"member": "4 layers", "r²SCAN+rVV10": -0.59, "r²SCAN": -0.59, "PBEsol": -0.53, "LDA": -0.51}, {"member": "5 layers", "r²SCAN+rVV10": -0.65, "r²SCAN": -0.66, "PBEsol": -0.59, "LDA": -0.57}, {"member": "8 layers", "r²SCAN+rVV10": -0.85, "r²SCAN": -0.86, "PBEsol": -0.76, "LDA": -0.73}, {"member": "10 layers", "r²SCAN+rVV10": -0.98, "r²SCAN": -0.99, "PBEsol": -0.87, "LDA": -0.83}], "agreement": {"margin": 0.05, "all methods": {"on_each_member's_sign": {"agree": 6, "disagree": 0}, "on_each_pair's_order": {"agree": 12, "disagree": 0, "too_close_to_tell": 3}}, "r²SCAN against r²SCAN+rVV10": {"on_each_member's_sign": {"agree": 6, "disagree": 0}, "on_each_pair's_order": {"agree": 12, "disagree": 0, "too_close_to_tell": 3}, "mean_difference": -0.00667, "mean_absolute_difference_as_percent_of_the_mean_size": 0.9, "mean_absolute_difference_in_changes_between_members_as_percent_of_their_mean_size": 2.7}, "PBEsol against r²SCAN+rVV10": {"on_each_member's_sign": {"agree": 6, "disagree": 0}, "on_each_pair's_order": {"agree": 12, "disagree": 0, "too_close_to_tell": 3}, "mean_difference": 0.0683, "mean_absolute_difference_as_percent_of_the_mean_size": 9.7, "mean_absolute_difference_in_changes_between_members_as_percent_of_their_mean_size": 15.7}, "LDA against r²SCAN+rVV10": {"on_each_member's_sign": {"agree": 6, "disagree": 0}, "on_each_pair's_order": {"agree": 12, "disagree": 0, "too_close_to_tell": 3}, "mean_difference": 0.09, "mean_absolute_difference_as_percent_of_the_mean_size": 12.7, "mean_absolute_difference_in_changes_between_members_as_percent_of_their_mean_size": 22.7}}}, {"quantity": "the polar shift in the film's middle, as a percentage of the crystal's", "methods_and_checks": ["Single points, in VASP unless another code is named, on r²SCAN+rVV10 structures that the learned potential PET-MAD searched, at 0 K with static nuclei. One-shot HSE06 is HSE06's energy and levels on r²SCAN+rVV10's orbitals, without self-consistency. It hasn't been checked against measurements. A search with twice the effort, from another seed, found a lower form, by over 0.02 J/m², in 3 of 34 films with an ending or moved ions that keep their phase. The largest gain was 0.09 J/m², or 8% of their mean surface energy. The records give the forms so found, but a film with no such start may have missed as much."], "members": [{"member": "2 layers", "note": "Its polar shift is only rough, and can be off by up to 40% of the crystal's. It's taken from its middle cations' bonded anions alone, as the film is too thin or too rearranged for their whole cages."}, {"member": "3 layers", "r²SCAN+rVV10": 99.0}, {"member": "4 layers", "r²SCAN+rVV10": 101.0}, {"member": "5 layers", "r²SCAN+rVV10": 103.0}, {"member": "8 layers", "r²SCAN+rVV10": 103.0}, {"member": "10 layers", "r²SCAN+rVV10": 103.0}]}]}